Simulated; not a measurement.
{"formula": "MoMn5Co6", "space_group": "Immm", "property": "plasma frequency and Fermi velocity", "method": {"name": "r²SCAN", "program": "The DFT code and BoltzTraP2 26.3.1", "known_error": "In our tests on 28 metals, its plasma frequencies missed the measured ones by 13% in the median and were mostly too high, most of all in the magnets Fe and FeSn, at 1.7 and 2.6 times the measured."}, "notes": ["BoltzTraP2 interpolated the bands from 1734 irreducible k-points. The sums over the Fermi surface are at 300 K, without spin–orbit coupling. The plasma frequency is Drude's, unscreened. All electrons are taken to have one mean free path λ, which isn't calculated. Correlations that make electrons heavier are left out.", "These are the figures of the magnetic order that is given, and can change much with that order.", "The remaining notes are on the crystal's structure and ground state.", "r²SCAN puts the magnetic metals Cr, Fe and Co too low in energy beside many of their compounds, so one that has been made can seem unstable, most of all where that element is among its competing phases.", "r²SCAN can give a metal moments that are too large, or that the real one lacks, and can choose the wrong order.", "r²SCAN's large moments on Mn made several metals' volumes over 5% too large in our tests."], "values": {"plasma_frequency_eV": 3.03, "rms_fermi_velocity_1e5_m_per_s": 2.93, "resistivity_times_mean_free_path_1e-16_ohm_m2": 16.9, "lowest_plasma_frequency_eV": 2.9, "highest_plasma_frequency_eV": 3.22, "resistivity_times_mean_free_path_along_best_axis_1e-16_ohm_m2": 14.2, "resistivity_times_mean_free_path_along_worst_axis_1e-16_ohm_m2": 18.8, "spin_polarisation_of_current_percent": 62}, "structure": {"cell": {"a": 4.075, "b": 5.784, "c": 12.215}, "sites": [["Mo", "2a", 0, 0, 0], ["Mn", "2d", 0.5, 0, 0.5], ["Mn", "4i", 0, 0, 0.3328], ["Mn", "4j", 0.5, 0, 0.1692], ["Co", "4h", 0, 0.2506, 0.5], ["Co", "8l", 0, 0.2491, 0.1656]], "relaxed_in": "r²SCAN", "starting_structure": "a calculated one from the Alexandria database"}, "ground_state": {"method": "r²SCAN", "program": "dft", "energy_above_hull_meV_per_atom": 35, "magnetic_order": "ferromagnetic"}, "notes_on_the_results": {"notes": ["The plasma frequency is 3.22 eV along a, 2.94 along c and 2.90 along b, with a root mean square of 3.03.", "The resistivity times λ is 14.2 × 10⁻¹⁶ Ω m² along a, 18.7 along b and 18.8 along c, with a harmonic mean of 16.9.", "The mean plasma frequency is 2.73 eV for the majority spin and 1.31 eV for the minority spin, which add in squares. In these sums the two spins have 0.43 and 0.06 states per eV and atom, with root-mean-square velocities of 2.82 and 3.55 × 10⁵ m/s. With one relaxation time, the current's spin polarisation is 62%, in favour of the majority spin."]}, "run_times": {"this_property": ["r²SCAN single point with band energies, 13 runs (12 atoms, 576 k-points, spin-polarised): from 23 s (bands at 289 k-points) to 56 s (bands at 320 k-points) on 16 vCPUs, summing to 7.9 min.", "BoltzTraP2, band interpolation and Boltzmann transport, 4 runs (12 atoms): from 6 s (16 bands, 93 irreducible k-points) to 22 s (18 bands, 1,734 irreducible k-points) on 4 vCPUs (Intel Xeon), summing to 45 s.", "Together these used 2.2 vCPU-hours."]}}